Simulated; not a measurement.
{"material": "amorphous Si oxynitride with 95% N", "nominal_atomic_percent": {"N": 54.68, "O": 2.88, "Si": 42.45}, "how_its_cells_were_made": "The learned potential PET-MAD-S 1.6 cooled 6 melts of about 99 atoms (starting temperature 3500 to 4100 K) at 77 to 90 K/ps, with its pressure corrected to DFT's, to 45% of their starting temperature, and then to 300 K in a few ps. VASP, in r²SCAN+rVV10 without spin, then relaxed each glass's atoms and volume at 0 K. Springs kept the hot anions from pairing. So fast a quench leaves more disorder than a real glass has, and the composition may really crystallise or unmix.", "cell": "Number 6 of 6. One cell's values scatter about the glass's.", "atoms_in_the_cell": {"N": 54, "O": 3, "Si": 42}, "structure": {"method": "A learned potential's quench, last relaxed in r²SCAN+rVV10 by our DFT code.", "cubic_cell_side_angstrom": 10.299, "positions_angstrom": {"N": [[8.45, 9.29, 6.94], [4.65, 5.98, 3.67], [5.6, 0.59, 8.33], [5.11, 8.53, 8.65], [5.87, 7.34, 1.29], [9.28, 0.34, 1.34], [8.03, 10.06, 4.18], [3.67, 5.57, 8.67], [2.75, 4.47, 0.48], [7.49, 1.48, 6.11], [7.43, 5.99, 3.07], [9.88, 1.12, 5.91], [0.76, 8.72, 6.18], [8.53, 2.4, 3.58], [4.61, 9.86, 0.72], [7.25, 3.77, 1.74], [3.19, 7.73, 2.0], [6.31, 3.28, 7.57], [5.82, 9.42, 5.83], [0.61, 3.34, 4.57], [6.97, 5.9, 7.72], [3.23, 7.3, 7.06], [10.05, 3.54, 7.31], [7.62, 7.44, 5.2], [3.47, 3.45, 4.04], [9.61, 6.47, 6.82], [0.27, 9.8, 3.33], [3.64, 0.7, 4.11], [8.25, 8.26, 2.33], [7.38, 9.24, 10.13], [1.84, 5.01, 6.27], [9.96, 8.21, 9.02], [0.75, 2.28, 2.01], [6.86, 1.35, 0.2], [2.78, 0.43, 9.03], [3.74, 2.86, 8.74], [5.26, 8.58, 3.38], [9.77, 4.75, 2.32], [2.47, 8.05, 4.5], [5.82, 4.19, 9.91], [3.52, 9.82, 6.31], [3.25, 1.92, 1.34], [6.31, 3.7, 4.62], [1.05, 2.63, 9.56], [10.13, 7.12, 3.88], [0.67, 6.97, 1.12], [8.31, 3.73, 9.53], [1.95, 5.57, 3.36], [2.61, 7.47, 9.81], [9.08, 1.15, 8.77], [4.73, 1.97, 6.27], [1.79, 9.87, 1.08], [0.66, 5.59, 9.02], [2.03, 1.95, 6.7]], "O": [[4.47, 4.97, 6.07], [5.58, 2.02, 2.8], [8.4, 6.39, 0.45]], "Si": [[3.93, 2.02, 2.98], [10.05, 6.85, 9.9], [3.14, 0.42, 0.35], [0.5, 6.1, 2.64], [3.86, 7.45, 8.67], [8.57, 1.25, 4.83], [6.29, 2.64, 6.01], [5.85, 10.02, 9.79], [3.29, 5.61, 6.94], [2.45, 8.47, 6.18], [6.9, 2.95, 3.17], [4.68, 8.53, 1.73], [0.36, 5.18, 7.32], [9.69, 2.83, 8.9], [10.02, 3.17, 3.08], [6.99, 3.03, 0.23], [5.07, 2.16, 7.96], [8.44, 7.2, 3.7], [7.44, 7.89, 0.86], [2.2, 5.78, 9.78], [8.9, 9.73, 2.75], [3.12, 6.83, 3.43], [8.29, 0.44, 10.24], [1.99, 4.32, 4.57], [0.5, 2.5, 6.12], [5.92, 6.9, 3.01], [6.95, 4.47, 8.55], [0.75, 8.52, 4.4], [7.45, 9.12, 5.54], [4.77, 4.5, 4.55], [8.69, 0.7, 7.18], [4.15, 4.18, 9.68], [1.95, 8.17, 0.92], [8.19, 5.16, 1.77], [3.32, 1.22, 5.78], [0.63, 0.49, 1.91], [5.01, 9.63, 7.34], [9.84, 8.24, 7.36], [7.95, 6.44, 6.58], [1.89, 2.93, 0.8], [4.58, 9.56, 4.63], [2.29, 1.89, 8.48]]}}, "density": {"method": "The volume that VASP's r²SCAN+rVV10 gave after the learned potential's quench.", "known_error": "It was 4% from the measured density (root mean square) in 45 oxide glasses and dense films.", "g_per_cm3": 3.02}, "thermal_conductivity": {"method": "Calculated by the harmonic theory of Allen and Feldman, in r²SCAN+rVV10 without spin, by our plane-wave PAW DFT code. That relaxed the cell's atoms again at its volume, to 0.003 eV/Å, and found its force constants by perturbation theory, at 500 eV and Γ. They were interpolated to 4×4×4 wavevectors, with the long-ranged forces of the Born charges. A mode's diffusivity sums its couplings to the others by the heat flux, and we gave that sum's delta function a Gaussian's standard deviation of 1.9 meV, which is four spacings of the lower half of the modes. The modes have Bose–Einstein statistics, and the structure is frozen at every temperature. Anharmonicity, the long free paths of sound waves, any electrons' heat and a film's interfaces are left out.", "known_error": "It usually reads low, and it failed its check on films. For about 55 bulk oxide glasses at room temperature, it gave a median 0.8 of the measured value, and 0.65 to 1.1 for eight in ten. About a quarter of those were measured as diffusivities, which we multiplied by our own heat capacities. For 19 oxide and nitride films the median was 0.8 too, but that range was 0.5 to 1.6, and it predicted the changes between one laboratory's films no better than assuming none. In–Zn and In–Ga–Zn oxides read 0.45 to 0.75, and no oxide of Hf or Zr could be checked. Other temperatures are nearly unchecked, and the cold values can be much lower still, as Si₃N₄'s was at 100 K.", "cautions": ["Some of these results are doubtful; see the notes after them."], "at_300_k_w_per_m_k": 1.4, "along_x_y_and_z_at_300_k_w_per_m_k": [1.41, 1.35, 1.43], "by_temperature_w_per_m_k": {"100 K": 0.494, "150 K": 0.812, "200 K": 1.06, "250 K": 1.25, "300 K": 1.4, "400 K": 1.59, "500 K": 1.71, "600 K": 1.79}, "notes_on_the_results": {"cautions": ["In this cell, halving or doubling the Gaussian changes the value at 100 K by 18%."]}}, "dielectric_response": {"method": "Perturbation theory in r²SCAN+rVV10 by our DFT code, on a shifted 2×2×2 mesh, with the ions' part from the harmonic modes at Γ. One soft mode can dominate that part in a cell.", "known_error": "These weren't themselves checked against measurements. In 356 oxide cells both constants were a median 2% above those of a method in VASP, whose static constant erred by about 25% against measured oxides. That one was 1.6 to 1.8 times too high for five of nine films with much La or Zr, and only 0.4 to 0.6 of the four highest measured constants, those of Nb₂O₅, SrTa₂O₆, LaLuO₃ and a bismuth borate.", "electronic_dielectric_constant": 4.07, "static_dielectric_constant": 10.6, "mean_born_charges_e": {"N": -2.43, "O": -2.13, "Si": 3.28}}, "run_times": ["r²SCAN+rVV10 relaxation, perturbation theory with a field and Allen–Feldman sums in our DFT code (99 atoms): 370 s on 16 vCPUs (AMD EPYC)."]}